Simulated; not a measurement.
{"formula": "SrIn(BO3)2", "space_group": "R-3", "property": "magnetic moments under pressure", "method": {"name": "r²SCAN, from cells of slightly less and more volume with the shape and atoms relaxed, at 0 K", "program": "dft", "known_error": "In our tests of r²SCAN on three strongly magnetic metals, the net moment's fall with pressure was within 12% of the measured one in two of them, but three times too small in YFe₂, and in 29 crystals whose d ln m/d ln V was 1 or more, another meta-GGA found no magnetic order in half, and typically differed by a factor of two in the rest."}, "notes": ["The remaining notes are on the crystal's structure and ground state.", "r²SCAN can give a metal moments that are too large, or that the real one lacks, and can choose the wrong order."], "caution": "The crystal's structure or ground state is in some doubt; see the notes after the results.", "structure": {"cell": {"a": 5.009, "c": 17.289}, "sites": [["Sr", "3a", 0, 0, 0], ["In", "3b", 0, 0, 0.5], ["B", "6c", 0, 0, 0.2384], ["O", "18f", 0.0334, 0.288, 0.2409]], "relaxed_in": "r²SCAN", "starting_structure": "a calculated one from the Alexandria database"}, "values": {"log_moment_slope_with_log_volume": 0.13, "hydrostatic_bulk_modulus_GPa": 95.2}, "ground_state": {"method": "r²SCAN", "program": "dft", "energy_above_hull_meV_per_atom": 105, "magnetic_order": "ferromagnetic", "kind_of_order_is_decided_in_this_method": false}, "notes_on_the_results": {"notes": ["With 2% less and more volume (steps of 0.02 in ln V), and the shape and atoms relaxed, in the same magnetic order, the pressure changes by +1.99 and −1.82 GPa, which is a bulk modulus of 95.2 GPa. Each 1% of volume changes a by 0.17% and c by 0.66%.", "The integral of the spin density's size, which is 0.12 μB per atom, changes by −0.26% when squeezed and by +0.27% when stretched, so d ln m/d ln V is 0.13. The net moment doesn't change.", "The remaining notes are on the crystal's structure and ground state.", "The magnetic order is undecided, since a rougher run with opposed spins, which are slight within the atomic spheres, ended near or below parallel spins and wasn't followed up.", "The crystal's carriers and moments are those of holes in its anions' p bands. A functional without exact exchange spreads such holes too far, and so can a hybrid on the same symmetric structure. A real crystal would probably trap them, on single anions or in bonds between two, and not be a magnetic metal."]}, "run_times": {"this_property": ["r²SCAN relaxation in a fixed cell, 5 runs (10 atoms, 700 k-points, spin-polarised): from 11 s (1 step) to 17 s (5 steps) on 16 vCPUs (AMD EPYC), summing to 73 s."]}}